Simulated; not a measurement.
{"formula": "Na3MoO4Cl", "space_group": "P4/nmm", "property": "the gap and the moments in a hybrid functional", "method": {"name": "a hybrid functional, starting from the crystal as relaxed in r²SCAN", "program": "dft", "settings": {"hybrid": "B3LYP"}, "run_in": "B3LYP", "as_run": ["The DFT code calculated the crystal as relaxed in r²SCAN, with no atom moved, in B3LYP, which has 20% exact exchange at every range, with parameters fitted to molecules."], "in_general": "Bands and any moments are made self-consistent in the hybrid from the ground state's magnetic order, with atoms held and without spin–orbit coupling. The less a crystal screens, the more exact exchange it needs. In our tests against 125 nonmagnetic solids' measured gaps, HSE06 was mostly nearer where PBE0 gave under 5 eV, which averaged 0.5 too wide. PBE0 was nearer above. Beyond 6.5 eV both fell short. The DFT code gives the levels and the moments, and our own scripts find the band edges among them."}, "notes": ["The DFT code calculated the crystal as relaxed in r²SCAN, with no atom moved, in B3LYP, which has 20% exact exchange at every range, with parameters fitted to molecules."], "structure": {"origin_choice": 2, "cell": {"a": 7.456, "c": 5.304}, "sites": [["Na", "2c", 0.25, 0.25, 0.3566], ["Na", "4d", 0, 0, 0], ["Mo", "2b", 0.75, 0.25, 0.5], ["O", "8i", 0.25, 0.5602, 0.299], ["Cl", "2c", 0.25, 0.25, 0.8415]], "relaxed_in": "r²SCAN", "starting_structure": "a measured one from the Crystallography Open Database"}, "values": {"band_gap_by_B3LYP_in_eV": 6.18}, "notes_on_the_results": {"notes": ["Band gap (B3LYP): 6.18 eV, indirect, from R to Γ. The least direct gap is 6.21 eV, at Γ. r²SCAN's own gap is 4.80 eV, from Z to Γ, and its least direct gap is 4.82 eV."]}, "run_times": {"this_calculation": ["B3LYP single point with band energies (18 atoms, 16 k-points, bands at 1 k-point): 32 s on 16 vCPUs (Intel Xeon)."]}}